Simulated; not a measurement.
{"formula": "Ba3Pd2Ag4", "space_group": "C2/m", "property": "relaxed structure and formation energy", "method": {"name": "r²SCAN", "program": "dft", "known_error": "On alloys and other crystals with few anions or none in our tests, it missed measured formation enthalpies by 0.05 eV per atom and volumes by 1.5% on average. Its competing phases and elements may have used any of our builds. Put on one zero, their energies agreed within 0.13 meV per atom in nine of ten, but about one magnetic run in fifty ended in another state."}, "notes": ["A learned potential took the relaxation's first steps, and DFT finished it. No distortion of lower symmetry was looked for, except any that an order of spins or orbitals brings, so the crystal may be unstable against one.", "The hull is built from a list of measured and predicted phases of these elements, in the same method. Most of those were relaxed by a learned potential and then loosely by DFT, which in a few left the potential's cell as it was.", "In our tests the cohesive energies of 22 transition metals missed by 0.4 eV per atom on average, and a compound carries its elements' errors in proportion.", "The states at the Fermi level are averaged over about 0.1 eV.", "A label such as Ba1 counts that element's sites, in the structure's order.", "The formation energy is relative to bcc Ba, fcc Pd (ferromagnetic in r²SCAN, unlike the real metal; the moments lower that metal by about 10 meV per Pd atom) and fcc Ag.", "Our list of phases has no other structure of this formula, so none was compared."], "structure": {"cell": {"a": 12.017, "b": 4.738, "c": 9.294, "beta": 105.8}, "sites": [["Ba", "2a", 0, 0, 0], ["Ba", "4i", 0.3281, 0, 0.3425], ["Pd", "4i", 0.3926, 0, 0.7237], ["Ag", "4i", 0.0497, 0, 0.3821], ["Ag", "4i", 0.2782, 0, 0.9399]], "relaxed_in": "r²SCAN", "before_relaxation": {"source": "a calculated one from the Alexandria database", "space_group": "C2/m", "cell": {"a": 12.118, "b": 4.807, "c": 9.393, "beta": 105.84}, "sites": [["Ba", "2a", 0, 0, 0], ["Ba", "4i", 0.3281, 0, 0.3423], ["Pd", "4i", 0.3934, 0, 0.7235], ["Ag", "4i", 0.0501, 0, 0.3818], ["Ag", "4i", 0.2781, 0, 0.9399]]}}, "values": {"formation_energy_eV_per_atom": -0.377, "energy_above_hull_meV_per_atom": 33, "cohesive_energy_eV_per_atom": 3.24, "band_gap_eV": 0.0, "states_at_fermi_level_per_eV_per_atom": 0.34, "unenhanced_sommerfeld_coefficient_mJ_per_K2_per_mol_of_atoms": 0.81, "density_g_per_cm3": 6.89, "volume_Å3_per_atom": 28.28, "magnetic_order": "none", "dimensions_of_bonding": 3, "is_polar": false, "nearest_neighbours_Å": {"Pd–Ag": 2.73, "Ba–Pd": 3.41, "Ba–Ag": 3.44}, "neighbours": {"Ba1": "8 Ag (2 at 3.44, 4 at 3.49 and 2 at 3.54 Å) and 4 Pd at 3.47 Å", "Ba2": "4 Pd (1 at 3.41, 2 at 3.48 and 1 at 3.57 Å) and 8 Ag at 3.46 to 3.62 Å", "Pd": "3 Ag at 2.73 Å and 6 Ba at 3.41 to 3.57 Å", "Ag1": "2 Pd at 2.73 Å, 1 Ag at 2.77 Å and 6 Ba at 3.44 to 3.51 Å", "Ag2": "1 Pd at 2.73 Å, 2 Ag at 2.78 Å and 6 Ba at 3.49 to 3.62 Å"}, "lowest_mixture_of_other_formulas": [{"formula": "BaAg2", "space_group": "P6/mmm", "share_of_atoms": 0.667, "formation_energy_eV_per_atom": -0.291, "structure_is_from": "the Materials Project"}, {"formula": "BaPd2", "space_group": "Fd-3m", "share_of_atoms": 0.333, "formation_energy_eV_per_atom": -0.648, "structure_is_from": "the Materials Project"}], "energy_above_that_mixture_meV_per_atom": 33}, "notes_on_the_results": {"notes": ["The BaAg₂ in the mixture lies 7 meV per atom below a measured form, which is in space group Imma (COD 2009180).", "No lower state came from starting with parallel spins."]}, "run_times": {"relaxation_and_ground_state": ["The learned potential PET-MAD, first guess at the structure, which DFT may not use (9 atoms): 17 s on 4 vCPUs (AMD EPYC).", "r²SCAN single point, 4 runs (9 atoms): from 15 s (36 k-points, spin-polarised) to 31 s (120 k-points, spin-polarised, light settings) on 4 vCPUs (AMD EPYC), summing to 85 s.", "r²SCAN single point (9 atoms, 432 k-points): 16 s on 16 vCPUs (AMD EPYC).", "r²SCAN relaxation (9 atoms, 180 k-points, 6 steps): 15 s on 16 vCPUs (AMD EPYC).", "r²SCAN single point with band energies (9 atoms, 200 k-points, bands at 252 k-points): 17 s on 16 vCPUs (AMD EPYC).", "Together these used 20 vCPU-minutes."]}}